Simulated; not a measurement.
{"material": "A free film of monoclinic (P2₁/c) HfO2 with (101) faces, 7 layers of cations thick, at its crystal's own lattice, bare", "series": ["A free film of monoclinic (P2₁/c) HfO2 with (101) faces, at its crystal's own lattice, bare. What changes is the thickness.", "A free film of HfO2 with faces that come from the fluorite cube's {110}, 7 layers of cations thick, at its crystal's own lattice, bare. What changes is the phase and its face.", "A free film of a compound in the phase monoclinic (P2₁/c) with (101) faces, 7 layers of cations thick, at its crystal's own lattice, bare. What changes is the compound."], "method": "Plane-wave PAW DFT in VASP 6.6.1, with static nuclei and a 600 eV cutoff, on a neutral periodic film of Hf14O28 with 14 Å of vacuum and a dipole correction. It was cut from the crystal's r²SCAN+rVV10 structure (indexed on a cell of 5.087, 5.183 and 5.249 Å at 90.0°, 99.3° and 90.0°), with a face of 5.183 × 7.878 Å at 90.0°. Energies are on a 2×1 k-mesh that is shifted off Γ. Levels are on a 2×2 one with Γ, which can miss a band's edge, and so are HSE06's energies, as differences from r²SCAN+rVV10's. One-shot HSE06 is HSE06's energy and levels on r²SCAN+rVV10's orbitals, without self-consistency. There is no vibrational energy, substrate or electrode. The learned potential PET-MAD, with an electrostatic term of ours, relaxed 1031 arrangements of a face on 4 cuts of the crystal, with the inside held, and then 42 whole films. It also relaxed 6 starts made from the forms that like films take at another thickness or strain, in a smaller cell or in a like compound. With steps from PET-MAD, r²SCAN+rVV10 relaxed 1 structure. No larger cell was searched, and no other phase unless this film or a like one fell into it. Every atom was free, with no symmetry. The other functionals' values are single points on that structure and on its crystal's. By our own marks, a film keeps its phase if at most a twentieth of its middle layers' bonds break, as few are new, and as vectors they lie within 0.42 Å of the crystal's on average. A bond that moves by over 1.2 Å counts as broken.", "known_errors": ["r²SCAN+rVV10's bare surface energies, as means over Wulff shapes, against 17 measured on oxides, nearly all by calorimetry on powders: 28% off on average (our mark is 25%), and 7 are too large in size; the changes between them are 79% off (mark 50%), and 37 of 49 go the right way. This missed our marks. The measurements disagree too: monoclinic ZrO2 has 3.45 J/m² by its heat of solution (Radha et al., 2009), and 1.93 by that of adsorbing water (Drazin and Castro, 2015).", "r²SCAN+rVV10's shifts of the outer atoms, against 18 from diffraction on TiO2, Al2O3, MgO and ZnO: 64% off on average (our mark is 40%), and 12 are too large in size; 16 of 18 have the right sign. This missed our marks.", "The crystals' ionisation energies in HSE06, one-shot or self-consistent, against 9 from photoemission on oxides and GaN: 7% off on average (our mark is 10%), and 3 are too large in size; the changes between them are 71% off (mark 50%), and 24 of 27 go the right way. This missed our marks.", "A search with twice the effort, from another seed, found a lower form, by over 0.02 J/m², in 0 of 40 bare films that keep their phase. The largest gain was 0.00 J/m², or 0% of their mean surface energy.", "The records give the forms so found, but a film with no such start may have missed as much.", "In PBEsol, Quantum ESPRESSO's energies for each area differ from VASP's by 1.1% on average, in 82 of our bare films.", "On average over the 348 of our bare HfO2 films that had both, one-shot HSE06 differs from self-consistent HSE06 by 0.3% in the energy for each area, +0.05 eV (+0.6%) in the ionisation energy and +0.13 eV (+2.5%) in the gap.", "Another code, our DFT code, with its own PAW files, puts the polar, antipolar and tetragonal crystals' r²SCAN+rVV10 energies over the monoclinic's within 2.1 meV per cation of VASP's, and within 3.5%."], "thickness_at_the_crystal's_density_nm": 1.17, "r²SCAN+rVV10_phase": "Of the 70 bonds that its middle has as cut, it has broken 2, and it has made 0 new. As vectors they lie 0.24 Å from the crystal's. The coordination there is 6.6. So it keeps its phase.", "energies": {"about": "The film's energy over that of its crystal, for the area of its two faces, so it's their mean.", "surface_energy_J_per_m2": {"r²SCAN+rVV10": 2.119, "r²SCAN": 1.866, "PBEsol": 1.76, "LDA": 2.01, "one-shot HSE06": 1.704, "HSE06": 1.698, "spread_as_percent_of_the_main_value": 20}, "the_compound's_usual_phase": "monoclinic (P2₁/c)", "the_film's_energy_over_that_phase's_crystal_meV_per_cation": {"r²SCAN+rVV10": 771.6, "r²SCAN": 679.4, "PBEsol": 640.8, "LDA": 731.9, "one-shot HSE06": 620.4, "HSE06": 618.1}}, "r²SCAN+rVV10_stress": {"about": "The film's stress beyond its crystal's, as the mean of its two faces. It's positive where a face would shrink, and x is along the cell's first axis.", "surface_stress_N_per_m": {"xx": 1.64, "yy": -0.18, "xy": 1.28}}, "levels_eV": {"the_top's_vacuum_over_the_bottom's": {"r²SCAN+rVV10": 0.0, "r²SCAN": 0.0, "PBEsol": 0.0, "LDA": 0.0, "HSE06": 0.0}, "about_the_edges": "Against the vacuum beside each face. The film's own edges are its last filled and first empty levels, wherever in the film they lie. The crystal's edges are those of the bulk, placed by the mean potential at the middle layers' cations, so they leave out surface states and confinement.", "the_film's_own_edges": {"r²SCAN+rVV10": {"top": {"ionisation_energy": 6.51, "electron_affinity": 1.78}, "bottom": {"ionisation_energy": 6.51, "electron_affinity": 1.79}, "gap": 4.73}, "one-shot HSE06": {"top": {"ionisation_energy": 7.25, "electron_affinity": 1.55}, "bottom": {"ionisation_energy": 7.25, "electron_affinity": 1.55}, "gap": 5.7}, "HSE06": {"top": {"ionisation_energy": 7.18, "electron_affinity": 1.6}, "bottom": {"ionisation_energy": 7.18, "electron_affinity": 1.6}, "gap": 5.58}}, "the_crystal's_edges": {"r²SCAN+rVV10": {"top": {"ionisation_energy": 6.35, "electron_affinity": 1.79}, "bottom": {"ionisation_energy": 6.35, "electron_affinity": 1.79}, "gap": 4.55}, "one-shot HSE06": {"top": {"ionisation_energy": 7.09, "electron_affinity": 1.33}, "bottom": {"ionisation_energy": 7.09, "electron_affinity": 1.33}, "gap": 5.76}, "HSE06": {"top": {"ionisation_energy": 7.01, "electron_affinity": 1.36}, "bottom": {"ionisation_energy": 7.01, "electron_affinity": 1.36}, "gap": 5.66}}}, "r²SCAN+rVV10_structure": {"about": "Coordinations are Hoppe's effective ones, with their weighted bond lengths. An anion's charge is Bader's, with its hydrogens'. A face's anions are those down to 1.2 Å under its outer layer of cations.", "space_group_within_0.05_A": "P-1", "its_cut_leaves_two_like_faces": true, "the_crystal": {"coordination": 6.8, "bond_A": 2.125, "bader_charge_e": 2.65, "anions": ["4 O on 3 cations at 2.08 Å, -1.30 e", "4 O on 4 cations at 2.19 Å, -1.35 e"]}, "layers_of_cations_from_the_top": {"coordination": [4.8, 5.9, 6.7, 6.5, 6.7, 5.9, 4.8], "bond_A": [2.022, 2.105, 2.122, 2.123, 2.122, 2.105, 2.022], "bader_charge_e": [2.55, 2.64, 2.65, 2.65, 2.65, 2.64, 2.55]}, "spacings_between_them_A": [1.213, 1.971, 1.639, 1.639, 1.971, 1.213], "their_changes_from_the_crystal's_percent": [-27.4, 17.8, -2.0, -2.0, 17.8, -27.4], "each_face's_anions_and_any_foreign_ones_inside": {"top": ["2 O on 2 cations at 1.98 Å, -1.26 e", "3 O on 3 cations at 2.11 Å, -1.32 e", "1 O on 4 cations at 2.18 Å, -1.36 e"], "bottom": ["2 O on 2 cations at 1.98 Å, -1.26 e", "3 O on 3 cations at 2.11 Å, -1.32 e", "1 O on 4 cations at 2.17 Å, -1.36 e"]}, "cell_A": [[5.183, 0.0, 0.0], [0.0, 7.878, 0.0], [0.0, 0.0, 25.0]], "fractional_positions": {"O": "0.7100 0.9778 0.7191; 0.2257 0.3415 0.7102; 0.2823 0.7524 0.7041; 0.7384 0.3745 0.6909; 0.2406 0.0832 0.6462; 0.7972 0.7021 0.6451; 0.7494 0.1120 0.6240; 0.1917 0.5070 0.6218; 0.2704 0.8288 0.5801; 0.6840 0.4453 0.5783; 0.3171 0.2378 0.5583; 0.7667 0.8539 0.5518; 0.8185 0.1831 0.5106; 0.2485 0.5747 0.5104; 0.7611 0.5882 0.4896; 0.1910 0.9797 0.4894; 0.2428 0.3089 0.4483; 0.6924 0.9252 0.4417; 0.3256 0.7176 0.4217; 0.7391 0.3340 0.4199; 0.8178 0.6559 0.3782; 0.2601 0.0509 0.3760; 0.2123 0.4607 0.3549; 0.7689 0.0797 0.3538; 0.2711 0.7885 0.3091; 0.7273 0.4105 0.2959; 0.7838 0.8214 0.2898; 0.2994 0.1852 0.2809", "Hf": "0.9405 0.1563 0.6943; 0.0425 0.5623 0.6916; 0.5155 0.8759 0.6558; 0.4592 0.3173 0.6330; 0.9533 0.6313 0.5662; 0.0470 0.0490 0.5649; 0.5420 0.3603 0.5017; 0.4676 0.8025 0.4983; 0.9625 0.1139 0.4351; 0.0563 0.5316 0.4338; 0.5503 0.8456 0.3670; 0.4941 0.2871 0.3442; 0.9671 0.6006 0.3084; 0.0689 0.0066 0.3057"}}, "run_times": ["a crystal's r²SCAN+rVV10 relaxation in VASP, with steps from PET-MAD, 3 runs (12 to 24 atoms): 415 to 482 s each on 16 vCPUs (AMD EPYC).", "a search of the faces with the learned potential PET-MAD, 4 runs (42 atoms): 193 to 359 s each on 16 vCPUs (AMD EPYC, Intel Xeon).", "a film's r²SCAN+rVV10 relaxation in VASP, with steps from PET-MAD (42 atoms): 425 s on 16 vCPUs (AMD EPYC).", "relaxations with the learned potential PET-MAD, 2 runs (42 atoms): 35 to 39 s each on 8 vCPUs (AMD EPYC).", "a film's single points in VASP, in r²SCAN+rVV10, r²SCAN, PBEsol and the LDA, with Bader's charges by critic2 (42 atoms): 579 s on 16 vCPUs (AMD EPYC).", "a film's one-shot HSE06 single point in VASP, after one in r²SCAN+rVV10 (42 atoms): 369 s on 16 vCPUs (AMD EPYC).", "a film's HSE06 single point in VASP, after one in r²SCAN+rVV10 (42 atoms): 2,770 s on 32 vCPUs (Intel Xeon).", "a crystal's single points in VASP, in r²SCAN+rVV10, r²SCAN, PBEsol and the LDA, with Bader's charges by critic2 (12 atoms): 256 s on 8 vCPUs (AMD EPYC).", "a crystal's one-shot HSE06 single point in VASP, after one in r²SCAN+rVV10, 2 runs (12 atoms): 135 to 252 s each on 8 vCPUs (AMD EPYC).", "a crystal's HSE06 single point in VASP, after one in r²SCAN+rVV10, 2 runs (12 atoms): 583 to 973 s each on 32 vCPUs (AMD EPYC).", "a crystal's single points in VASP, in r²SCAN+rVV10, r²SCAN, PBEsol and the LDA, with Bader's charges by critic2 (12 atoms): 176 s on 16 vCPUs (AMD EPYC).", "a crystal's r²SCAN+rVV10 relaxation in VASP, with steps from PET-MAD, 6 runs (12 atoms): 264 to 519 s each on 8 vCPUs (AMD EPYC)."]}